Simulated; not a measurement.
{"subject": "Segregation of N as an interstitial to the coincidence interface of NiAl(110) with N-terminated wurtzite AlN(000-1)", "series": ["Guests as interstitials at the coincidence interface of NiAl(110) with N-terminated wurtzite AlN(000-1), in which the guest changes", "N as an interstitial at the interfaces of NiAl (CsCl type), in which the other material or the faces that meet changes"], "method": "Plane-wave PAW r²SCAN, at a cutoff of 510 eV, with no spin–orbit coupling, zero-point energy or entropy. The periodic cell has 196 sites and one guest for every 0.93 nm² of the interface, 8.1 Å from its images. Its size is fixed, and its second interface, whose atoms are held, is 14.2 Å away across the NiAl. The learned potential PET-MAD proposed forms at the interface from 66 starts. r²SCAN relaxed 7 of those forms, mostly the likeliest to be lowest. The perfect crystal, in a cell of 128 sites, was searched likewise. The potential also started the guest on the host's sites, with that atom pushed into a hole or onto the face, and in further holes. Forms that DFT found lower from those are included. Throughout, the perfect crystal included, the guest is an added atom. It may prefer another sort of site, which isn't compared here. A guest beside a vacancy wasn't tried, and a large one may lie lower there. Nor was it tried on the sites of the AlN or inside that, where it may lie lower. Relaxations ran to 0.015 eV/Å, looser than the program's default, on 4 k-points with a Gaussian smearing of 0.25 eV. Each energy is a single point on 26 k-points, at a smearing of 0.15 eV, with a search for lower electronic states, extrapolated to no smearing. In those the program solves a few k-points and interpolates to the rest, which isn't its default, and the search's trials take a coarser mesh. The other cells' meshes are about as dense. The other methods are such single points on r²SCAN's lowest structures, scaled to their own volume of NiAl: PBEsol (480 eV, lengths × 0.9993) and RPBE (480 eV, lengths × 1.0186). Neighbours are an element's atoms up to 1.25 times as far as its nearest. A Bader charge is left out where the program warned that the basins are ill-defined. A segregation energy is a form's energy less that of the guest's lowest form in the perfect crystal, so a negative one means that the interface binds it. Whether the guest would dissolve or precipitate isn't tested.", "known_errors": "In our tests on 6 cases at interfaces, twice the area moved the lowest segregation energy by 0.04 eV on average (8% of the mean size, and at most 0.11 eV), and the change in the work of separation by 0.07 eV on average (8% of the mean size, and at most 0.18 eV). Harder searches on other potentials found a form over 0.05 eV lower, in the bulk or at the interface, in none of 20 random cases, and on the faces in 4 of 20. None of those tests had a compound wire or SiO2. An added guest in a conducting compound has many forms. ", "lab_check": "Too few measurements could be compared to pass or fail our segregation energies at interfaces. Against the only one, a loosely measured enthalpy at Al's interface with Al₂O₃, r²SCAN bound the guest too weakly, by 57% of the measured size.", "clean_interface": {"method": "r²SCAN", "surface_cells_of_wire_and_partner": [8, 11], "angle_between_their_shortest_lattice_vectors_deg": 12.4, "wire_strain_percent": 0, "partner_principal_strains_percent": [3.7, -2.7], "wire_thickness_A": 14.2, "partner_thickness_A": 10.3, "wire_atoms_in_a_full_layer": 16, "wire_atoms_added_at_the_interface": -4, "wires_outer_layers": [{"atoms": 12, "spacing_from_the_partners_first_layer_A": 1.84}], "pairs_across_the_interface": {"Al-Al": {"shortest_A": 2.65, "within_2.9_A": {"pairs_per_nm2": 6.5, "mean_A": 2.77}}, "Al-N": {"shortest_A": 1.88, "within_2.3_A": {"pairs_per_nm2": 7.5, "mean_A": 1.94}}, "Ni-Al": {"shortest_A": 2.72, "within_2.94_A": {"pairs_per_nm2": 5.4, "mean_A": 2.83}}, "Ni-N": {"shortest_A": 1.98, "within_2.34_A": {"pairs_per_nm2": 5.4, "mean_A": 2.03}}}, "work_of_separation_J_m2": 3.96, "parted_face": "The faces keep the interface's own arrangement or number of atoms, so they aren't both perfect.", "work_of_adhesion_against_a_perfect_face_J_m2": 3.44, "work_of_parting_one_layer_within_the_wire_J_m2": 3.42, "found_by": "learned potentials' searches over translations and the number of the wire's formula units, with the lowest forms relaxed in r²SCAN. The orientation and termination were chosen, and the interface was kept sharp.", "antisites": "The clean interface already has Ni on a site of the crystal's Al (2.8 Å from the plane). Sites here are named by their atoms in the clean cell. So a guest or vacancy in such an atom's place is really on the other sublattice, and its binding includes that antisite's removal, while the other element in its place restores the crystal's order."}, "in_the_perfect_crystal": [{"form": "interstitial", "r²SCAN": {"nearest_site_of_the_clean_cell_A": 1.43, "guest_to_neighbours_A": {"Ni": [1.85, 1.85], "Al": [1.98, 1.98, 1.98, 1.98]}, "guest_Voronoi_volume_A3": 7.3, "largest_move_of_the_host_A": 0.42, "guest_Bader_charge_e": -2.29}}, {"form": "interstitial", "r²SCAN": {"nearest_site_of_the_clean_cell_A": 1.43, "guest_to_neighbours_A": {"Al": [1.79, 1.79], "Ni": [2.0, 2.0, 2.0, 2.0]}, "guest_Voronoi_volume_A3": 7.2, "largest_move_of_the_host_A": 0.35, "guest_Bader_charge_e": -1.92, "above_the_lowest_eV": 0.16}}], "at_the_interface": [{"form": "interstitial, 1.5 Å from the plane", "such_places_per_nm2": 1.08, "r²SCAN": {"nearest_site_of_the_clean_cell_A": 1.96, "guest_to_neighbours_A": {"Al": [1.91, 1.99, 2.04, 2.05, 2.06], "Ni": [2.26]}, "guest_Voronoi_volume_A3": 9.3, "largest_move_of_the_host_A": 0.6, "guest_Bader_charge_e": -2.5, "segregation_energy_eV": -2.21}}, {"form": "interstitial, 1.7 Å from the plane", "such_places_per_nm2": 1.08, "r²SCAN": {"nearest_site_of_the_clean_cell_A": 1.76, "guest_to_neighbours_A": {"Al": [1.91, 1.92, 1.99, 1.99], "Ni": [2.16]}, "guest_Voronoi_volume_A3": 11.0, "largest_move_of_the_host_A": 0.46, "guest_Bader_charge_e": -2.34, "segregation_energy_eV": -1.98}}, {"form": "interstitial, 1.7 Å from the plane", "such_places_per_nm2": 1.08, "r²SCAN": {"nearest_site_of_the_clean_cell_A": 1.87, "guest_to_neighbours_A": {"Al": [1.9, 1.93, 1.96, 1.97], "Ni": [2.05]}, "guest_Voronoi_volume_A3": 10.9, "largest_move_of_the_host_A": 0.71, "guest_Bader_charge_e": -2.35, "segregation_energy_eV": -1.91}}, {"form": "interstitial, 1.4 Å from the plane", "such_places_per_nm2": 1.08, "r²SCAN": {"nearest_site_of_the_clean_cell_A": 1.81, "guest_to_neighbours_A": {"Al": [1.91, 1.92, 1.95, 1.96], "Ni": [2.18]}, "guest_Voronoi_volume_A3": 9.9, "largest_move_of_the_host_A": 1.46, "guest_Bader_charge_e": -2.37, "segregation_energy_eV": -1.79}}, {"form": "interstitial, 1.4 Å from the plane", "such_places_per_nm2": 1.08, "r²SCAN": {"nearest_site_of_the_clean_cell_A": 1.7, "guest_to_neighbours_A": {"Al": [1.87, 1.87, 1.91], "Ni": [2.04, 2.07]}, "guest_Voronoi_volume_A3": 9.6, "largest_move_of_the_host_A": 0.32, "segregation_energy_eV": -1.65}}, {"form": "interstitial, 1.4 Å from the plane", "such_places_per_nm2": 1.08, "r²SCAN": {"nearest_site_of_the_clean_cell_A": 1.83, "guest_to_neighbours_A": {"Al": [1.92, 1.93, 1.95, 1.98], "Ni": [2.2]}, "guest_Voronoi_volume_A3": 9.9, "largest_move_of_the_host_A": 1.14, "guest_Bader_charge_e": -2.37, "segregation_energy_eV": -1.62}}], "lowest_form": {"segregation_energy_eV": {"r²SCAN": -2.21, "PBEsol": -2.01, "RPBE": -2.03}, "agreement": "The methods agree on the sign. In r²SCAN, PBEsol and RPBE the interface binds the guest. They span 0.20 eV, or 9% of the largest."}, "cohesion": {"method": "The cell is parted between its two materials by 13 Å of vacuum, with a dipole correction, and relaxed. The change in the work of separation is the guest's energy on the faces less that in its lowest form at the interface (Rice and Wang's measure), so a positive one strengthens it and a negative one embrittles it. This is ideal brittle parting, with no plasticity, and it matters only as far as the guest gathers there. r²SCAN relaxed 11 of the potential's forms on the faces. The two materials stay joined at the cell's second interface.", "lab_check": "This sort missed its lab check, of the sign of a guest's effect on adhesion. With the guest in the lowest form that counted on either face, r²SCAN (in some cases r²SCAN+rVV10) had the right sign in 12 of 13 cases where it lowers a measured adhesion, and in 6 of 11 where it raises one (3 of 11 before we found values on oxides' faces unsound, and stopped counting them). With the guest kept on the wire's face those were 9 of 13 and 9 of 11. Most of the measurements are loose, and a bare face can be far more reactive than a real one.", "doubts": ["Some of these results are doubtful; see the notes after them."], "with_the_guest_on_the_face_of_the_wire": {"form": "added, in the outermost plane of the face of NiAl, near a site of Ni, whose atom it has pushed out", "r²SCAN": {"site_without_the_guest": {"neighbours": "5 Al at a mean 2.40 Å and 3 Ni at a mean 2.73 Å"}, "guest_to_the_pushed_atom_A": 4.16, "guest_off_that_site_A": 1.15, "guest_to_neighbours_A": {"Al": [1.89, 1.9, 1.99], "Ni": [1.9]}, "largest_move_of_the_host_but_for_the_pushed_atom_A": 0.61, "guest_Bader_charge_e": -2.17, "change_in_work_function_eV": -0.05, "segregation_energy_eV": -2.13}, "change_in_work_of_separation_eV_per_guest": {"r²SCAN": 0.08, "PBEsol": 0.03, "RPBE": 0.02}, "at_this_coverage": {"r²SCAN": {"J_m2": 0.01, "percent_of_the_clean_work": 0.3}}, "agreement": "In r²SCAN it raises the work of separation of the interface. In PBEsol and RPBE the value is within 0.05 eV of zero. They span 0.06 eV, or 75% of the largest."}, "with_the_guest_on_the_face_of_the_other_material": {"form": "added, 2.3 Å beyond the outermost plane of the face of AlN", "r²SCAN": {"guest_to_neighbours_A": {"N": [1.09]}, "largest_move_of_the_host_A": 1.37, "guest_Bader_charge_e": 0.15, "change_in_work_function_eV": 0.1, "segregation_energy_eV": -1.54}, "change_in_work_of_separation_eV_per_guest": {"r²SCAN": 0.67, "PBEsol": 0.0, "RPBE": -0.41}, "at_this_coverage": {"r²SCAN": {"J_m2": 0.12, "percent_of_the_clean_work": 2.9}}, "agreement": "The methods disagree on the sign. In RPBE it lowers the work of this parting, which isn't the easiest. In r²SCAN it raises the work of this parting, which isn't the easiest. In PBEsol the value is within 0.05 eV of zero. They span 1.08 eV, or 161% of the largest."}, "notes_on_the_results": {"doubts": ["In a form that counts on the faces, the pushed Ni atom lies 4.2 Å from the guest. So they're nearly two separate defects, which may gain more by parting further than was allowed.", "In r²SCAN, PBEsol and RPBE, on the faces, the cell without the guest is magnetic, and the guest can change its moments.", "The clean NiAl parts more easily within itself, so this isn't where the joint would break, and its own atoms may also gain by staying on the other face."]}}, "structure": {"about": "The lowest form at the interface, relaxed in r²SCAN, in Å, from the guest outwards. The interface is normal to z.", "cell": [[0.0, 8.099, 0.0], [-11.454, 0.0, 0.0], [0.233, -0.344, 24.457]], "atoms": "N 0.00 0.00 0.00; Al -1.46 -1.06 0.64; Al 0.59 1.84 0.51; Al -1.34 0.49 -1.45; Al 1.33 -1.42 0.64; Al 1.43 0.31 -1.44; Ni -0.10 -1.71 -1.47; Al -0.06 0.10 2.99; N -1.79 -0.42 2.38; N 0.30 1.86 2.36; Ni -0.10 2.58 -1.57; N 1.32 -1.10 2.51; Ni 3.03 0.35 0.47; Ni -0.28 -3.24 0.56; Ni -2.78 -1.54 -1.28; Ni 0.03 0.33 -3.45; Ni 2.88 -1.66 -1.23; Ni 2.63 2.36 -1.21; Ni -2.77 2.34 -1.62; Al 1.46 -1.68 -3.38; Al -1.46 -1.67 -3.43; Al 1.33 -3.64 -1.32; N -0.77 -3.30 2.45; Al -1.64 -3.68 -1.33; Al 0.98 -2.88 3.04; Al -2.14 -2.15 3.05; Al 2.03 2.34 3.01; Al -1.15 3.04 2.87; N 3.43 1.18 2.36; Al 3.06 -0.59 3.02; Al -3.20 0.80 2.90; Al 1.44 2.38 -3.41; Al -4.18 0.36 -1.34; Ni 2.90 0.34 -3.40; Ni -2.87 0.33 -3.42; Al -1.40 2.37 -3.55; N -2.94 2.58 2.26; Al -3.70 2.62 0.48; Al 4.40 0.34 -1.37; Ni 2.68 -3.73 0.59; Al -4.10 -2.27 0.56; Al 4.36 -1.78 0.70; Al 4.16 2.35 0.76; N -0.07 0.09 4.89; Ni -0.02 -3.66 -3.42; N -3.90 -2.52 2.44; N 2.37 -4.02 2.52; N 4.44 -1.80 2.58; N -4.95 0.37 2.46; Ni -5.52 0.35 0.57; Al 1.46 0.33 -5.44; Al -1.42 0.32 -5.45; Ni 0.02 -1.72 -5.40; Al -4.28 -1.74 -3.29; Al 4.32 -1.70 -3.31; Al 1.31 -1.11 5.47; Ni 2.85 -3.72 -3.31; Ni -4.16 -3.75 -1.32; Al 0.27 1.84 5.46; N 2.02 2.28 4.90; Al -1.81 -0.37 5.47; N -2.14 -2.14 4.93; N -1.12 3.01 4.82; N 0.98 -2.87 4.93; Al 4.26 -3.76 -1.31; N 3.06 -0.63 4.93; Ni -2.87 -3.74 -3.45; N -3.18 0.81 4.84; Al 4.28 2.36 -3.31; Ni 0.04 2.35 -5.49; Al -4.32 2.39 -3.41; Ni -5.66 -1.74 -1.22; Ni -5.62 2.32 -1.30; Al 5.19 1.55 3.07; Al 4.09 -3.57 3.06; Al -5.27 -1.34 3.07; Ni -2.91 -1.69 -5.38; Ni 2.90 -1.70 -5.39; Al -4.28 3.80 2.96; Al -0.76 -3.34 5.47; Ni 2.89 2.36 -5.41; Al 3.40 1.12 5.52; Ni -2.90 2.35 -5.47; Ni -5.70 0.34 -3.39; Al -2.84 2.56 5.44; Al 1.45 -3.72 -5.40; Al -1.45 -3.71 -5.44; N 5.41 3.32 2.44; Al 4.30 0.33 -5.41; Al -4.31 0.34 -5.42; Ni 5.72 -4.05 0.53; Al -3.88 -2.59 5.50; Al 2.36 -4.05 5.50; N 5.15 1.55 4.94; Al 4.44 -1.83 5.50; N -5.25 -1.39 4.96; Al -4.91 0.37 5.50; N 4.11 -3.60 4.96; N -4.23 3.76 4.87; Ni 0.01 0.33 -7.48; N 1.31 -1.09 7.37; Ni -5.73 -3.73 -3.29; N 0.28 1.86 7.36; N -1.82 -0.35 7.37; Al -1.44 -1.69 -7.40; Al 1.44 -1.69 -7.41; Al 4.31 -3.71 -5.35; Al -4.32 -3.71 -5.42; Al -0.07 0.10 7.93; Al 1.44 2.36 -7.45; Al -1.43 2.36 -7.45; Ni -2.87 0.34 -7.44; Ni 2.86 0.34 -7.48; Ni -5.73 -1.68 -5.36; N -0.76 -3.31 7.37; N 3.40 1.14 7.41; Ni -5.75 2.36 -5.42; N -2.84 2.58 7.35; Ni 0.00 -3.71 -7.42; Al 5.49 3.31 5.50; Al -2.12 -2.11 7.97; Al 0.98 -2.85 7.97; Al 3.05 -0.63 7.94; Al 2.02 2.32 7.98; Al -1.10 3.04 7.94; Al -3.18 0.84 7.99; Al 4.29 -1.69 -7.42; N -3.87 -2.57 7.39; Al -4.31 -1.69 -7.41; N 2.35 -4.03 7.39; Ni 2.87 -3.71 -7.41; N 4.45 -1.82 7.40; Ni -2.88 -3.71 -7.48; N -4.92 0.40 7.40; Al 4.29 2.37 -7.43; Al -4.31 2.36 -7.45; Ni -5.74 0.34 -7.45; Ni -0.01 -1.70 -9.39; Al -1.40 0.34 -9.51; Al -5.25 -1.37 7.96; Al 4.10 -3.59 7.96; Al 5.16 1.58 8.01; Al 1.41 0.36 -9.55; Al -4.22 3.77 7.94; Ni 0.00 2.39 -9.46; N 5.49 3.33 7.39; N -0.07 0.07 9.82; Ni -2.84 -1.68 -9.41; Ni 2.83 -1.67 -9.43; Ni -5.74 -3.72 -7.45; Ni 2.84 2.39 -9.43; Ni -2.86 2.34 -9.46; Al 1.41 -3.70 -9.46; Al -1.46 -3.71 -9.50; N 3.06 -0.66 9.83; N -2.10 -2.14 9.88; N 0.99 -2.86 9.89; N -1.08 3.00 9.84; N 2.03 2.29 9.89; Al -4.29 0.34 -9.46; Al 4.26 0.35 -9.50; N -3.17 0.82 9.89; Al 1.31 -1.07 10.43; Al 0.28 1.80 10.43; Al -1.79 -0.37 10.53; Al 4.28 -3.70 -9.47; Al -4.29 -3.71 -9.51; Al 3.40 1.07 10.49; Al -0.74 -3.38 10.53; Al -2.83 2.60 10.46; Ni -5.73 -1.68 -9.43; N -5.23 -1.41 9.87; N 4.10 -3.61 9.86; N 5.16 1.55 9.92; Ni -5.75 2.36 -9.43; N -4.22 3.73 9.82; Al 4.46 -1.84 10.36; Al -3.85 -2.65 10.43; Al 2.36 -4.05 10.55; Al 1.40 -1.69 -11.43; Al -4.90 0.33 10.56; Al -1.44 -1.68 -11.44; Ni 0.02 0.36 -11.73; Al -1.44 2.37 -11.48; Ni -2.82 0.32 -11.48; Al 1.44 2.39 -11.50; Ni 2.86 0.37 -11.62; Ni -0.05 -3.70 -11.51; Al 4.28 -1.68 -11.38; Al -4.30 -1.67 -11.39; Al 5.50 3.34 10.51; Ni 2.79 -3.68 -11.46; Al -4.33 2.36 -11.45; Al 4.28 2.38 -11.46; Ni -2.89 -3.75 -11.66; Ni -5.71 0.35 -11.44; Ni -5.76 -3.71 -11.53"}, "run_times": ["relaxations with the learned potential PET-MAD, which propose the guest's sites, 4 runs (128 to 196 atoms): 113 to 497 s each on 16 vCPUs (AMD EPYC, Intel Xeon).", "r²SCAN relaxation, 17 runs (128 to 197 atoms): 128 to 804 s each on 8 vCPUs (AMD EPYC, Intel Xeon).", "r²SCAN single point, with a search for lower electronic states, in the DFT code, 3 runs (128 to 129 atoms): 34 to 36 s each on one H200.", "PBEsol stresses of the perfect crystal, for its lattice, in the DFT code (2 atoms): 5 s on 16 vCPUs (AMD EPYC).", "PBEsol single point, with a search for lower electronic states, in the DFT code, 6 runs (129 to 197 atoms): 22 to 93 s each on one H100.", "PBEsol single point, with a search for lower electronic states, in the DFT code (128 atoms): 19 s on one H200.", "RPBE stresses of the perfect crystal, for its lattice, in the DFT code (2 atoms): 7 s on 16 vCPUs (AMD EPYC).", "RPBE single point, with a search for lower electronic states, in the DFT code, 7 runs (128 to 197 atoms): 21 to 103 s each on one H100.", "r²SCAN single point, with a search for lower electronic states, in the DFT code, 6 runs (196 to 197 atoms): 52 to 179 s each on one H100.", "r²SCAN single point, with a search for lower electronic states, in the DFT code, 6 runs (197 atoms): 844 to 2,280 s each on 16 vCPUs (AMD EPYC, Intel Xeon).", "PBEsol single point, with a search for lower electronic states, in the DFT code (197 atoms): 479 s on 16 vCPUs (Intel Xeon 6975P-C).", "RPBE single point, with a search for lower electronic states, in the DFT code (197 atoms): 351 s on 16 vCPUs (AMD EPYC).", "r²SCAN relaxation, 13 runs (196 to 197 atoms): 29 to 83 s each on one H100.", "r²SCAN relaxation, 4 runs (196 to 197 atoms): 1,366 to 2,724 s each on 16 vCPUs (AMD EPYC, Intel Xeon)."]}